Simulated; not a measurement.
{"formula": "SrCaI4", "space_group": "P2/m", "property": "spin–orbit splittings at the band edges", "method": {"name": "r²SCAN with spin–orbit coupling", "program": "dft", "known_error": "In our tests on 11 semiconductors with no atom heavier than tellurium, r²SCAN's split-off energies were typically 5% under the measured ones (in Carrier and Wei, arXiv:cond-mat/0403409), while its gaps are usually too narrow, and its spin splittings have had only one test against measurement (Sakano et al., arXiv:1205.3005)."}, "notes": ["The bands, and so the gap, were made self-consistent with spin–orbit coupling, with no atom moved.", "The crystal has an inversion, which with time reversal keeps every level twofold, so no band's spins are split.", "Coordinates of k are in the reciprocal axes of the conventional cell.", "The remaining notes are on the crystal's structure and ground state.", "The gap of a halide in r²SCAN+rVV10 is typically 25 to 35% too narrow, by our tests.", "With spin–orbit coupling a gap in r²SCAN+rVV10 is usually too narrow, so it needn't be nearer the real one than the gap without."], "caution": "Some of these results are doubtful; see the notes after them.", "structure": {"cell": {"a": 6.973, "b": 4.594, "c": 7.998, "beta": 90.2}, "sites": [["Sr", "1a", 0, 0, 0], ["Ca", "1f", 0, 0.5, 0.5], ["I", "2m", 0.2524, 0, 0.345], ["I", "2n", 0.261, 0.5, 0.8212]], "relaxed_in": "r²SCAN+rVV10", "starting_structure": "a calculated one from the Materials Project"}, "values": {"r²SCAN_gap_without_the_coupling_eV": 3.95, "r²SCAN_gap_with_the_coupling_eV": 3.69, "valence_top_at": "Γ", "conduction_bottom_at": "zone-boundary point k = (0, 0.5, 0.5)", "valence_spin_splitting_meV": 0, "valence_spin_splitting_coefficient_α_eV_Å": 0, "conduction_spin_splitting_meV": 0, "conduction_spin_splitting_coefficient_α_eV_Å": 0}, "ground_state": {"method": "r²SCAN+rVV10", "program": "dft", "energy_above_hull_meV_per_atom": 11, "magnetic_order": "none"}, "notes_on_the_results": {"notes": ["Without the coupling, the valence edge at Γ has three levels within 311 meV. With it, the second pair of levels there lies 227 meV lower than the first, and the third 927 meV lower. The closest fit to one threefold level has a split-off energy of 779 meV. That doesn't count as a value, since levels so far apart may be unrelated, and fit by chance.", "Without the coupling, the conduction edge isn't a threefold level that lies clear of the other bands, so it gets no split-off energy.", "The remaining notes are on the crystal's structure and ground state.", "Learned potentials relaxed some other structures of this formula and put them higher, and DFT didn't calculate them, so one may still be lower."]}, "run_times": {"this_property": ["r²SCAN single point, 2 runs (6 atoms): 8 s (48 k-points) and 15 s (144 k-points) on 4 vCPUs (Intel Xeon).", "r²SCAN single point with band energies, 2 runs (6 atoms, 48 k-points): 10 s (bands at 20 k-points) and 25 s (bands at 100 k-points) on 4 vCPUs (Intel Xeon).", "r²SCAN+SOC single point with band energies (6 atoms, 48 k-points, with a search for the band edges over many further k-points): 8 s on 16 vCPUs (Intel Xeon).", "Together these used 6.0 vCPU-minutes."]}}